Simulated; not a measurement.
{"formula": "Ag3NbS4", "space_group": "P-43m", "property": "Pockels effect", "method": {"name": "r²SCAN perturbation theory for χ⁽²⁾, the Raman tensors and the Born charges, and r²SCAN+rVV10 finite displacements for the vibrations at Γ, in a clamped cell at 0 K and at low optical frequency", "program": "The DFT code, with our own scripts for combining those by Veithen, Gonze and Ghosez's formula", "known_error": "In our tests on ten bulk crystals with gaps over 1.5 eV in r²SCAN, a main entry was typically 16% from the measured one and 0.6 to 1.3 times it, but three or four times off against films of AlN and GaN, and other entries were rougher."}, "notes": ["r is in Voigt's notation, with x, y and z along a, b and c. Symmetry gives the entries that aren't listed, and all change sign in the inverted crystal.", "Each largest value is over all polarisations of the light and directions of the field. The field's sense, which isn't given, is the one that makes r positive, and its parts' signs follow that.", "A field E changes the refractive index n by −n³rE/2.", "A direction in square brackets is a lattice vector's.", "The remaining notes are on the crystal's structure and ground state.", "r²SCAN+rVV10 puts Cu's and Ag's filled d levels too high, so such a compound's gap is typically 0.6 to 1.1 eV too narrow, and can close."], "structure": {"cell": {"a": 5.988}, "sites": [["Ag", "3c", 0, 0.5, 0.5], ["Nb", "1b", 0.5, 0.5, 0.5], ["S", "4e", 0.2741, 0.2741, 0.2741]], "relaxed_in": "r²SCAN+rVV10", "starting_structure": "a calculated one, made by putting other elements into a structure from the Materials Project or the Crystallography Open Database and relaxing it with the learned potential PET-OMat"}, "values": {"largest_r_pm_per_V": 0.46, "largest_n3r_pm_per_V": 4.89, "largest_n3r_over_the_permittivity_along_the_field_pm_per_V": 0.94, "of_the_largest_r": {"light_polarised": "along [111]", "field": "along [111]", "electrons_part_pm_per_V": 0.65, "ions_part_pm_per_V": -0.19, "clamped_permittivity_along_the_field": 5.2, "vibrations_that_give_most": [{"frequency_cm-1": 141, "part_pm_per_V": -0.22, "kinetic_energy": "45% on Ag, 33% on Nb and 22% on S"}, {"frequency_cm-1": 386, "part_pm_per_V": 0.12, "kinetic_energy": "65% on S and 34% on Nb"}, {"frequency_cm-1": 100, "part_pm_per_V": -0.08, "kinetic_energy": "86% on Ag and 11% on Nb"}]}, "r_pm_per_V": {"r41": 0.4}, "electrons_parts_pm_per_V": {"r41": 0.56}, "ions_parts_pm_per_V": {"r41": -0.16}, "refractive_index": 2.197}, "ground_state": {"method": "r²SCAN+rVV10", "program": "dft", "energy_above_hull_meV_per_atom": 41, "magnetic_order": "none"}, "notes_on_the_results": {"notes": ["The electrons' response keeps r²SCAN's own gap, which is about 1.9 eV on its k-mesh, though a mesh can miss the band edges. The cell is clamped, as above its acoustic resonances, so the part that a piezoelectric strain adds is left out.", "The product n³r is largest for about the same light and field as r.", "The ratio of n³r to the clamped permittivity along the field is largest for about the same light and field as r."]}, "run_times": {"this_property": ["r²SCAN DFPT Raman tensors and χ⁽²⁾ with their ground state (8 atoms, 4×4×4 k-mesh, further k-points of its own for the field's response): 64 s on 16 vCPUs (Intel Xeon).", "r²SCAN+rVV10 finite-difference Γ-point phonons with their ground state (8 atoms, 5×5×5 k-mesh): 62 s on 16 vCPUs (Intel Xeon).", "r²SCAN DFPT permittivity and Born charges with their ground state (8 atoms, 5×5×5 k-mesh, further k-points of its own for the field's response): 23 s on 4 vCPUs (AMD EPYC).", "Together these used 35 vCPU-minutes."]}}